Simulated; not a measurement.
{"formula": "Y4MgGa3", "space_group": "P4/mmm", "property": "orbital make-up of the electronic states", "method": {"name": "r²SCAN, with Löwdin's projections of the states", "program": "our DFT code", "known_error": "In our tests on 61 crystals, our DFT code and VASP agreed within 0.05 eV on a centre and 1 point on a share nine times in ten, but another choice of orbitals often changes a share by 10 to 60% of itself, and typically moves a centre by 0.1 eV, or by 0.3 for an early metal's d and 0.7 for a metal's p."}, "notes": ["Our DFT code projects the states on free atoms' orbitals, made orthogonal by Löwdin's method, and our own script averages over energy, so counts and shares are approximate.", "A shell's centre is the mean energy of the middle 80% of its filled states, over all its element's atoms, and its marks are the means around their 10% and 90% points. Its count includes its share of the bonds, so a formally empty shell has one too.", "Energies are from the Fermi level, and states are counted down to −17 eV. A shell may have gaps between its marks, so its centre is a mean and needn't be a level. Weight in a distant band can pull a mark far out, and the centre too.", "Densities of states are of both spins, and are converged to about 5%, except beside narrow peaks and in dips. Those at the Fermi level are averaged over about 0.1 eV, so beside a steep edge they take in its tail.", "The rest of the states lies in shells that aren't named, such as most elements' outer s, or in no orbital, as between the atoms. Most metals' empty p shells aren't projected on, so their neighbours' counts and shares take in part of that weight.", "The d shell of Y is wide enough to take in part of the neighbours' states, so its weight in the filled states and at the Fermi level can be too high."], "structure": {"cell": {"a": 5.104, "c": 7.232}, "sites": [["Y", "4i", 0, 0.5, 0.2577], ["Mg", "1a", 0, 0, 0], ["Ga", "1b", 0, 0, 0.5], ["Ga", "1c", 0.5, 0.5, 0], ["Ga", "1d", 0.5, 0.5, 0.5]], "relaxed_in": "r²SCAN", "starting_structure": "a calculated one from the Alexandria database"}, "values": {"filled_shells": {"Y 4d": {"electrons_per_atom": 2.2, "centre_eV": -1.87, "lower_mark_eV": -5.5, "upper_mark_eV": -0.2}, "Ga 4s": {"electrons_per_atom": 1.2, "centre_eV": -6.41, "lower_mark_eV": -7.6, "upper_mark_eV": -4.1}, "Ga 4p": {"electrons_per_atom": 2.4, "centre_eV": -2.04, "lower_mark_eV": -4.5, "upper_mark_eV": -0.8}}, "states_at_the_fermi_level_per_eV_per_atom": 0.56, "mean_states_per_eV_per_atom_in_ranges_from_the_fermi_level": {"−1.5 to 0 eV": 0.59, "−0.3 to 0 eV": 0.6, "0 to 0.3 eV": 0.44, "0 to 1.5 eV": 0.86}, "shares_at_the_fermi_level_percent": {"Y 4d": 74, "Ga 4p": 14, "Ga 4s": 3, "the rest": 9}, "states_at_the_fermi_level_per_eV_per_atom_of_its_element": {"Y 4d": 0.82, "Ga 4s": 0.041, "Ga 4p": 0.21}}, "ground_state": {"method": "r²SCAN", "program": "our DFT code", "energy_above_hull_meV_per_atom": 107, "magnetic_order": "none"}, "notes_on_the_results": {"notes": ["Within 1.5 eV of the Fermi level the density of states, per eV and atom and averaged over about 0.1 eV, is highest (1.43) at +1.00 eV. Within 1.5 eV of the Fermi level it is lowest (0.31) at +0.30 eV."]}, "run_times": {"this_property": ["Our DFT code, r²SCAN single point with density of states (8 atoms, 245 k-points, 1,521-point k-mesh for the density of states): 13 s on 16 vCPUs (AMD EPYC)."]}}